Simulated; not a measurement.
{"formula": "K4Pb3O8", "space_group": "R-3m", "property": "spin–orbit splittings at the band edges", "method": {"name": "r²SCAN with spin–orbit coupling", "program": "dft", "known_error": "In our tests on 11 semiconductors with no atom heavier than tellurium, r²SCAN's split-off energies were typically 5% under the measured ones (in Carrier and Wei, arXiv:cond-mat/0403409), while its gaps are usually too narrow, and its spin splittings have had only one test against measurement (Sakano et al., arXiv:1205.3005)."}, "notes": ["The bands, and so the gap, were made self-consistent with spin–orbit coupling, with no atom moved.", "The crystal has an inversion, which with time reversal keeps every level twofold, so no band's spins are split.", "Coordinates of k are in the reciprocal axes of the conventional cell."], "values": {"r²SCAN_gap_without_the_coupling_eV": 1.07, "r²SCAN_gap_with_the_coupling_eV": 1.09, "valence_top_at": "near k = (0.22, 0.39, 1)", "conduction_bottom_at": "Γ", "valence_spin_splitting_meV": 0, "valence_spin_splitting_coefficient_α_eV_Å": 0, "conduction_spin_splitting_meV": 0, "conduction_spin_splitting_coefficient_α_eV_Å": 0}, "structure": {"cell": {"a": 6.838, "c": 19.762}, "sites": [["K", "3a", 0, 0, 0], ["K", "3b", 0, 0, 0.5], ["K", "6c", 0, 0, 0.3549], ["Pb", "9d", 0.5, 0, 0.5], ["O", "6c", 0, 0, 0.2262], ["O", "18h", 0.1468, 0.8532, 0.107]], "relaxed_in": "r²SCAN", "starting_structure": "a calculated one from the Alexandria database"}, "ground_state": {"method": "r²SCAN", "program": "dft", "energy_above_hull_meV_per_atom": 77, "magnetic_order": "none"}, "notes_on_the_results": {"notes": ["Without the coupling, neither edge is a threefold level that lies clear of the other bands, so no split-off energy is given.", "The remaining notes are on the crystal's structure and ground state.", "At its size, the gap in r²SCAN is typically 20 to 40% too narrow, by our tests, and can be under half the real one."]}, "run_times": {"this_property": ["r²SCAN+SOC single point with band energies (15 atoms, 50 k-points, with a search for the band edges over many further k-points): 14 s on 16 vCPUs (Intel Xeon)."]}}